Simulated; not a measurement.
{"formula": "Fe4RhPt", "space_group": "F-43m", "property": "plasma frequency and Fermi velocity", "method": {"name": "r²SCAN", "program": "The DFT code and BoltzTraP2 26.3.1", "known_error": "In our tests on 28 metals, its plasma frequencies missed the measured ones by 13% in the median and were mostly too high, most of all in the magnets Fe and FeSn, at 1.7 and 2.6 times the measured."}, "notes": ["BoltzTraP2 interpolated the bands from 104 irreducible k-points. The sums over the Fermi surface are at 300 K, without spin–orbit coupling. The plasma frequency is Drude's, unscreened. All electrons are taken to have one mean free path λ, which isn't calculated. Correlations that make electrons heavier are left out.", "These are the figures of the magnetic order that is given, and can change much with that order.", "The remaining notes are on the crystal's structure and ground state.", "r²SCAN puts the magnetic metals Cr, Fe and Co too low in energy beside many of their compounds, so one that has been made can seem unstable, most of all where that element is among its competing phases.", "The magnetic orders were compared without spin–orbit coupling, which is strong on Rh, and can change which is lowest.", "r²SCAN can give a metal moments that are too large, or that the real one lacks, and can choose the wrong order."], "values": {"plasma_frequency_eV": 4.75, "rms_fermi_velocity_1e5_m_per_s": 4.79, "resistivity_times_mean_free_path_1e-16_ohm_m2": 12.9, "spin_polarisation_of_current_percent": 55}, "structure": {"cell": {"a": 6.748}, "sites": [["Fe", "16e", 0.6254, 0.6254, 0.6254], ["Rh", "4a", 0, 0, 0], ["Pt", "4c", 0.25, 0.25, 0.25]], "relaxed_in": "r²SCAN", "starting_structure": "a calculated one from the Alexandria database"}, "ground_state": {"method": "r²SCAN", "program": "dft", "energy_above_hull_meV_per_atom": 135, "magnetic_order": "ferromagnetic"}, "notes_on_the_results": {"notes": ["The mean plasma frequency is 4.18 eV for the majority spin and 2.24 eV for the minority spin, which add in squares. In these sums the two spins have 0.12 and 0.36 states per eV and atom, with root-mean-square velocities of 8.54 and 2.60 × 10⁵ m/s. With one relaxation time, the current's spin polarisation is 55%, in favour of the majority spin."]}, "run_times": {"this_property": ["r²SCAN single point with band energies, 2 runs (6 atoms, 11×11×11 k-mesh, spin-polarised): 14 s (bands at 45 k-points) and 39 s (bands at 104 k-points) on 4 vCPUs (Intel Xeon).", "r²SCAN single point with band energies (6 atoms, 11×11×11 k-mesh, bands at 320 k-points, spin-polarised): 26 s on 16 vCPUs (AMD EPYC).", "BoltzTraP2, band interpolation and Boltzmann transport, 2 runs (6 atoms, 10 bands): 22 s (45 irreducible k-points) and 25 s (104 irreducible k-points) on 4 vCPUs (AMD EPYC).", "Together these used 14 vCPU-minutes."]}}